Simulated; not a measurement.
{"formula": "AgCuCdSiSe4", "space_group": "I-4", "property": "point defect", "of": {"defect": "Mg on Cu's site"}, "method": {"name": "HSE06 supercell at one k-point, with the atoms held where r²SCAN left them after a search in PBEsol, and corrected for its size", "program": "VASP 6.6.1, with our DFT code for the band gap and the permittivities, and pydefect 0.10.1 for the correction"}, "notes": ["Charges from +1 to −1 were calculated, in a supercell of 48 atoms whose images lie 10.8 Å apart. There, at one mean-value k-point, away from Γ, VASP relaxed ten defect structures with PBEsol, and then, with r²SCAN, the best at each charge that the defect held. A relaxation stops, often at its first step in the second functional, once it is predicted to gain under 4 meV more in the first or 8 meV in the second, and that gain is counted. One that runs out of steps may have up to 50 meV left. The size correction (after Kumagai and Oba) uses a static permittivity of 10.1 to 11.6 by axis.", "Only the nearest neighbours are listed, so longer bonds may be left out.", "A shallow level's depth isn't the hybrid's own, since the model takes its mass and permittivity from the study in r²SCAN.", "The remaining notes are on the crystal's structure and ground state.", "r²SCAN puts Cu's and Ag's filled d levels too high, so such a compound's gap is typically 0.6 to 1.1 eV too narrow, and can close."], "caution": "Some of these results are doubtful; see the notes after them.", "values": {"host_band_gap_eV": 1.37, "stable_charges": [1, 0], "transition_levels": [{"charges": "+1/0", "above_valence_band_eV": 1.36, "below_conduction_band_eV": 0.01, "kind": "shallow donor"}]}, "structure": {"cell": {"a": 5.832, "c": 11.269}, "sites": [["Ag", "2a", 0, 0, 0], ["Cu", "2b", 0, 0, 0.5], ["Cd", "2c", 0, 0.5, 0.25], ["Si", "2d", 0, 0.5, 0.75], ["Se", "8g", 0.2054, 0.2622, 0.6265]], "relaxed_in": "r²SCAN", "starting_structure": "a calculated one from the Open Quantum Materials Database"}, "ground_state": {"method": "r²SCAN", "program": "our DFT code", "energy_above_hull_meV_per_atom": 12, "magnetic_order": "none"}, "notes_on_the_results": {"notes": ["VASP then ran HSE06 on two of the defect's structures and on the perfect cell, with the atoms held. Those are the states that were stable in r²SCAN or might become so, and the hybrid hasn't tested any other charge. The valence-band top is the perfect cell's highest level, moved by r²SCAN's step from its k-point to the true top, and the gap of 1.4 eV is HSE06's by our DFT code.", "As the Fermi level rises through the gap, the defect's charge goes from +1 to 0. (+1/0) is shallow: no deeper state of its electron was found, and a hydrogen-like model with a calculated band mass of 0.13 free-electron masses binds it by roughly 0.014 eV. No negative state was found to be stable in the gap.", "Counting from the valence-band top, the study from r²SCAN's energies, in the same gap, has (+1/0) shallow, about 0.014 eV from the conduction-band bottom by a hydrogen-like model.", "At a charge of +1, it has 4 Se at 2.54 Å, where Cu had 4 Se at 2.41 Å.", "In HSE06 some of the charge is in a band at a charge of 0, so that state is left out.", "At a charge of −1 the extra electrons spread widely from each of the search's usual starting structures that settled in PBEsol, whose conduction band lies too low. So four distorted starting structures were relaxed again at a k-point where that band lies 0.46 eV higher. The lowest structure that kept those electrons localised gave no such state back at the usual k-point, with its atoms held. A DX centre isn't ruled out.", "These further numbers aren't settled. A state at a charge of 0 isn't counted, since some of the charge is in a band. If it is counted, then by HSE06's own states, at +1 and 0, (+1/0) lies 0.68 eV inside the conduction band. The energy of so spread an electron depends on the cell. At its one k-point, the perfect crystal's lowest empty level lies 0.99 eV above the conduction-band bottom, and the electron gains up to 0.11 eV by exchange with itself."], "on_the_method": {"known_error": "Twenty donors' levels were 0.13 eV from measured ones on average, but the eight deeper than 0.1 eV were 0.3 off and the worst 1.2."}}, "run_times": {"this_property": ["Our DFT code, r²SCAN single point (8 atoms, 4×4×4 k-mesh): 8 s on 4 vCPUs (AMD EPYC).", "Our DFT code, HSE06 single point with band energies (8 atoms, 75 k-points, bands at 1 k-point): 58 s on 16 vCPUs (AMD EPYC).", "Our DFT code, r²SCAN single point with band energies (8 atoms, 5×5×5 k-mesh, bands at 4 k-points): 15 s on 4 vCPUs (AMD EPYC).", "Our DFT code, r²SCAN DFPT Γ-point phonons, permittivity and Born charges with their ground state (8 atoms, 200 k-points, further k-points of its own for the field's response): 75 s on 16 vCPUs (AMD EPYC).", "pydefect, finite-size charge corrections, 11 runs: 2 to 3 s each on 4 vCPUs (AMD EPYC), summing to 29 s.", "Its runs, timed or not, include those on the perfect crystal, and the semilocal search for the defect's structures."]}}